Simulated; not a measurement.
{"formula": "HfIrSn", "space_group": "P-62m", "property": "phonon-limited electrical resistivity", "method": {"name": "An attempt at harmonic phonons and their coupling to the electrons by linear response in r²SCAN, without spin–orbit coupling", "program": "dft", "known_error": "In our tests, several metals that have been made had an imaginary phonon in PBEsol, and of the 48 that didn't, three had one in r²SCAN."}, "notes": ["The remaining notes are on the crystal's structure and ground state.", "A real form can lie above another if it is made at high pressure or temperature. DFT can also misrank two forms, as r²SCAN puts rutile above anatase, and hcp Co above bcc."], "values": {"resistivity_300K_microohm_cm": null}, "structure": {"cell": {"a": 7.302, "c": 3.697}, "sites": [["Hf", "3f", 0.3945, 0, 0], ["Ir", "1a", 0, 0, 0], ["Ir", "2d", "1/3", "2/3", 0.5], ["Sn", "3g", 0.7326, 0, 0.5]], "relaxed_in": "r²SCAN", "starting_structure": "a calculated one from the Materials Project"}, "ground_state": {"method": "r²SCAN", "program": "dft", "energy_above_hull_meV_per_atom": 43, "magnetic_order": "none"}, "notes_on_the_results": {"notes": ["No value is given. In r²SCAN it has an imaginary harmonic phonon, of 9.4i meV at q = (0, 0, 0.33) in the reciprocal axes of the cell that is given. The crystal may distort, or be held by its atoms' own motion, or the functional may be wrong. In that phonon, Ir has 76% of the atoms' mean square displacement and Hf 24%. That displacement is 76% along c and 24% in the plane of a and b. Of the mean square motion between Ir and its nearest neighbours (Hf and Sn), 9% is along the bonds and the rest across them. Spin–orbit coupling is left out, which may matter with Ir.", "The remaining notes are on the crystal's structure and ground state.", "The crystal lies 43 meV per atom above another structure of this formula, one from OQMD in space group F-43m."]}, "run_times": {"this_property": ["r²SCAN single point, 2 runs (9 atoms): 8 s (96 k-points) and 31 s (637 k-points) on 4 vCPUs (Intel Xeon).", "r²SCAN relaxation (9 atoms, 250 k-points, 3 steps): 24 s on 4 vCPUs (Intel Xeon 6975P-C).", "r²SCAN DFPT electron–phonon coupling with its ground state, Boltzmann resistivity and Eliashberg equations, stopped early after an imaginary phonon (9 atoms, 324 k-points, 12-point q-mesh): 4.1 min on 60 vCPUs (Intel Xeon).", "Together these used 4.2 vCPU-hours."]}}